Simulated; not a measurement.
{"material": "amorphous As₃₈Ge₂₉Se₃₃", "nominal_atomic_percent": {"As": 38.0, "Ge": 29.0, "Se": 33.0}, "how_its_cells_were_made": "A learned potential (a NEP) cooled 6 melts of about 100 atoms (starting temperature 1200 K) at 0.7 K/ps, under 0.3 GPa, and another, PET-MAD, annealed them. VASP, in r²SCAN+rVV10 without spin, then relaxed each glass's atoms and volume at 0 K. The melts were cooled under a load, which was chosen to bring six trial glasses near their measured densities. So fast a quench leaves more disorder than a real glass has, and the composition may really crystallise or unmix.", "cell": "Number 1 of 6. One cell's values scatter about the glass's.", "atoms_in_the_cell": {"As": 38, "Ge": 29, "Se": 33}, "structure": {"method": "A learned potential's quench, last relaxed in r²SCAN+rVV10 by our DFT code.", "cubic_cell_side_angstrom": 13.869, "positions_angstrom": {"As": [[11.71, 6.21, 3.77], [7.48, 5.43, 5.48], [3.57, 13.63, 5.54], [5.91, 0.48, 5.56], [10.63, 11.39, 1.77], [5.44, 2.82, 6.12], [6.82, 0.14, 7.84], [5.34, 12.09, 3.25], [2.63, 1.17, 3.62], [2.63, 0.16, 7.77], [7.78, 5.51, 7.97], [7.2, 7.33, 2.34], [11.31, 9.15, 2.71], [8.68, 8.56, 11.1], [12.28, 9.95, 4.9], [2.12, 7.04, 8.99], [4.01, 9.85, 6.84], [12.23, 2.16, 10.89], [0.16, 13.86, 7.26], [4.75, 10.84, 1.24], [7.38, 7.89, 5.44], [7.46, 11.66, 7.61], [9.75, 8.43, 13.35], [2.28, 10.6, 1.42], [10.45, 9.88, 9.86], [9.19, 0.05, 4.94], [4.38, 7.59, 9.82], [13.62, 0.02, 0.6], [8.74, 1.41, 6.95], [1.96, 12.8, 0.19], [11.63, 3.23, 5.87], [4.11, 0.99, 1.5], [13.18, 4.33, 4.26], [10.65, 10.77, 13.26], [7.61, 7.99, 7.91], [5.16, 12.97, 0.05], [9.94, 9.76, 5.51], [7.49, 8.92, 0.38]], "Ge": [[12.58, 7.6, 5.57], [1.26, 6.68, 13.86], [3.66, 11.24, 4.83], [0.87, 11.48, 12.32], [3.86, 5.44, 2.9], [8.65, 11.51, 9.74], [2.96, 3.13, 13.5], [8.28, 4.65, 11.23], [4.08, 6.46, 12.04], [10.0, 8.65, 7.75], [11.43, 1.07, 4.69], [0.07, 0.86, 12.13], [13.53, 2.46, 7.32], [6.25, 5.43, 12.86], [10.67, 0.82, 8.56], [9.56, 12.0, 6.38], [1.01, 8.94, 10.08], [8.2, 10.92, 1.7], [5.39, 1.94, 10.48], [5.29, 5.65, 8.52], [7.91, 1.04, 11.75], [3.33, 2.51, 7.4], [4.97, 7.93, 5.58], [11.3, 3.87, 12.41], [9.6, 4.82, 4.13], [4.32, 3.06, 3.93], [12.98, 9.91, 13.21], [1.87, 8.63, 7.12], [12.58, 3.23, 2.13]], "Se": [[0.24, 10.09, 8.1], [13.71, 3.44, 9.52], [7.24, 10.53, 11.37], [5.48, 3.08, 12.71], [4.03, 5.93, 6.51], [7.5, 13.02, 0.72], [3.42, 7.96, 13.73], [13.57, 12.81, 10.74], [1.05, 7.35, 5.28], [3.93, 3.76, 9.42], [13.14, 8.17, 11.54], [9.72, 13.53, 10.64], [7.25, 10.81, 3.91], [7.7, 2.63, 9.76], [1.7, 5.21, 2.06], [13.44, 9.03, 1.52], [10.58, 5.56, 10.92], [9.16, 6.11, 1.97], [5.88, 5.37, 1.53], [0.71, 2.12, 1.34], [1.54, 3.66, 6.38], [11.39, 12.45, 7.79], [3.93, 7.83, 3.46], [2.58, 10.38, 11.15], [2.08, 5.08, 11.98], [13.51, 13.72, 4.86], [11.68, 6.97, 7.7], [1.61, 11.12, 3.67], [10.94, 1.55, 2.37], [2.37, 1.37, 11.78], [12.16, 4.94, 0.49], [9.1, 2.97, 13.06], [5.99, 2.09, 2.46]]}}, "density": {"method": "The volume that VASP's r²SCAN+rVV10 gave after the learned potential's quench.", "known_error": "It was about 4% under the measured density in 32 chalcogenide glasses and films.", "g_per_cm3": 4.71}, "thermal_conductivity": {"method": "Calculated by the harmonic theory of Allen and Feldman, in r²SCAN+rVV10 without spin, by our plane-wave PAW DFT code. That relaxed the cell's atoms again at its volume, to 0.003 eV/Å, and found its force constants by perturbation theory, at 300 eV and Γ. They were interpolated to 4×4×4 wavevectors, with the long-ranged forces of the Born charges. A mode's diffusivity sums its couplings to the others by the heat flux, and we gave that sum's delta function a Gaussian's standard deviation of 0.46 meV, which is four spacings of the lower half of the modes. The modes have Bose–Einstein statistics, and the structure is frozen at every temperature. Anharmonicity, the long free paths of sound waves, any electrons' heat and a film's interfaces are left out.", "known_error": "It usually reads low, and it failed its check on changes. For about 35 chalcogenide glasses and films at room temperature, it gave a median of about 0.75 of the measured value, and 0.6 to 1.15 for eight in ten. Most bulk selenides read about 0.7, as did Ge₂Sb₂Te₅, the best-measured film, while one laboratory's films and two Te-rich glasses mostly read high. It followed the changes among bulk Ge–Ga–Se glasses, but among like tellurides it did worse than assuming none. Other temperatures are unchecked, and many such glasses soften or crystallise below 600 K.", "at_300_k_w_per_m_k": 0.184, "along_x_y_and_z_at_300_k_w_per_m_k": [0.191, 0.156, 0.206], "by_temperature_w_per_m_k": {"100 K": 0.163, "150 K": 0.175, "200 K": 0.18, "250 K": 0.183, "300 K": 0.184, "400 K": 0.186, "500 K": 0.186, "600 K": 0.187}}, "dielectric_response": {"method": "Perturbation theory in r²SCAN+rVV10 by our DFT code, on one shifted k-point, with the ions' part from the harmonic modes at Γ. One soft mode can dominate that part in a cell.", "known_error": "These weren't checked against measurements, and defect levels in a quenched cell's gap can inflate them. In 99 chalcogenide cells the electronic constant was a median 6% above that of a method in VASP, and the static one 9%. In this cell, the program warned that the k-points may be too few for this response.", "electronic_dielectric_constant": 12.2, "static_dielectric_constant": 16.4, "mean_born_charges_e": {"As": -0.04, "Ge": 2.01, "Se": -1.72}}, "run_times": ["r²SCAN+rVV10 relaxation, perturbation theory with a field and Allen–Feldman sums in our DFT code (100 atoms): 859 s on 16 vCPUs (AMD EPYC)."]}